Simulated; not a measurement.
{"formula": "In8SbAs7", "space_group": "F-43m", "property": "pair of antisites", "of": {"defect": "As and Sb on each other's sites", "charge": 0}, "method": {"name": "r²SCAN+rVV10 supercell, relaxed in a fixed cell", "program": "dft", "known_error": "It wasn't checked against measurement; in seven tests a larger cell changed it by up to 0.34 eV, and may change it by more where the two atoms aren't neighbours or leave their sites."}, "notes": ["Two nearby atoms of unlike elements, from among As, In and Sb, were exchanged in a supercell of 64 atoms that repeats every 12.3 Å, and all atoms were relaxed in the fixed cell.", "An element's sites are numbered in the order in which the structure lists them.", "The values leave out spin–orbit coupling."], "caution": "The crystal's structure or ground state is in some doubt; see the notes after the results.", "values": {"energy_to_exchange_two_nearby_atoms_eV": -0.18}, "structure": {"cell": {"a": 12.278}, "sites": [["In", "16e", 0.1295, 0.1295, 0.1295], ["In", "16e", 0.6247, 0.6247, 0.6247], ["Sb", "4a", 0, 0, 0], ["As", "4b", 0.5, 0.5, 0.5], ["As", "24g", 0.5005, 0.25, 0.25]], "relaxed_in": "r²SCAN+rVV10", "starting_structure": "an ordered model of a disordered alloy, made by putting other elements into a structure from the Materials Project or the Crystallography Open Database and relaxing it with the learned potential PET-OMat"}, "ground_state": {"method": "r²SCAN+rVV10", "program": "dft", "energy_above_hull_meV_per_atom": 12, "magnetic_order": "none"}, "notes_on_the_results": {"notes": ["The cheapest pair is As1–Sb (6.14 Å), whose exchange takes −0.18 eV. Since that is below zero, the crystal is lower with some atoms exchanged than in this order.", "The mean distance to the atoms that were nearest to each site goes from 2.65 to 2.79 Å with Sb on As1's site (4 In) and from 2.75 to 2.62 Å with As on Sb's site (4 In).", "A learned potential (PET-OMat) gave DFT its first guesses, and found no other low minimum by pushing the atoms around this pair, leaving aside any in which it goes back. Also relaxed: As2–Sb (4.34 Å), 0.02 eV higher. Further pairs were relaxed only with that potential, which puts In1–Sb (2.75 Å), As2–In1 (2.63 Å), As1–In2 (2.65 Å) and 3 more higher, though it can misrank them.", "The remaining notes are on the crystal's structure and ground state.", "The ground state's bands, in r²SCAN+rVV10, touch or overlap only slightly, and that functional can close a real gap."]}, "run_times": {"this_property": ["The learned potential PET-OMat, relaxations of a supercell with an antisite pair (64 atoms, 8 defect positions): 33 s on 16 vCPUs (AMD EPYC).", "r²SCAN+rVV10 relaxation in a fixed cell, 3 runs (64 atoms, 3×3×3 k-mesh): from 84 s to 2.2 min (both of those: 4 steps) on 16 vCPUs (AMD EPYC), summing to 5.2 min.", "r²SCAN+rVV10 single point, 3 runs: from 17 s (16 atoms, 500 k-points) to 7.0 min (64 atoms, 5×5×5 k-mesh) on 16 vCPUs (AMD EPYC), summing to 11 min.", "r²SCAN+rVV10 single point (16 atoms, 108 k-points): 26 s on 4 vCPUs (AMD EPYC).", "Together these used 4.4 vCPU-hours.", "Its runs, timed or not, include those on the perfect crystal."]}}